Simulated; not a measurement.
{"formula": "YMg2Ni9", "space_group": "R-3m", "property": "Raman spectrum", "method": {"name": "harmonic modes at Γ, from force constants by displacements in r²SCAN", "program": "The DFT code, with our own scripts for the modes and their symmetries", "known_error": "In our tests on 8 metals, half of 23 measured Raman lines were met within 2.1%, but three were 13 to 15% off."}, "notes": ["The lines' areas aren't calculated.", "Scattering by magnons is left out.", "The k-points can move a metal's low modes far: in our tests a denser mesh raised one by half in one metal, and made a large imaginary one real in another."], "caution": "Some of these results are doubtful; see the notes after them.", "structure": {"cell": {"a": 4.809, "c": 23.393}, "sites": [["Y", "3a", 0, 0, 0], ["Mg", "6c", 0, 0, 0.144], ["Ni", "3b", 0, 0, 0.5], ["Ni", "6c", 0, 0, 0.3337], ["Ni", "18h", 0.1654, 0.8346, 0.2492]], "relaxed_in": "r²SCAN", "starting_structure": "a calculated one from the Materials Cloud three-dimensional crystals database, as copied in the data set Massive Atomic Diversity"}, "values": {"lines_allowed_by_symmetry": 9, "strongest_line_cm-1": null, "strongest_line_percent_of_area": null, "strongest_line_efficiency_1e-9_per_cm_per_sr": null, "total_efficiency_1e-9_per_cm_per_sr": null, "lines": [{"frequency_cm-1": 107, "symmetry": "Eg", "kinetic_energy_and_motion": "Ni 99%"}, {"frequency_cm-1": 134, "symmetry": "Eg", "kinetic_energy_and_motion": "Ni 100%"}, {"frequency_cm-1": 205, "symmetry": "A1g", "kinetic_energy_and_motion": "Ni 100%"}, {"frequency_cm-1": 222, "symmetry": "Eg", "kinetic_energy_and_motion": "Ni 96%"}, {"frequency_cm-1": 229, "symmetry": "A1g", "kinetic_energy_and_motion": "Ni 96%"}, {"frequency_cm-1": 244, "symmetry": "Eg", "kinetic_energy_and_motion": "Ni 94%"}, {"frequency_cm-1": 246, "symmetry": "A1g", "kinetic_energy_and_motion": "Mg 95%"}, {"frequency_cm-1": 283, "symmetry": "Eg", "kinetic_energy_and_motion": "Mg 89%"}, {"frequency_cm-1": 338, "symmetry": "A1g", "kinetic_energy_and_motion": "Ni 100%"}], "optical_modes_by_where_symmetry_allows_them": {"Raman": "4A1g + 5Eg", "infrared": "5A2u + 6Eu", "neither Raman nor infrared": "A1u + A2g"}}, "ground_state": {"method": "r²SCAN", "program": "dft", "energy_above_hull_meV_per_atom": 0, "magnetic_order": "ferromagnetic"}, "notes_on_the_results": {"notes": ["In r²SCAN the crystal has no gap, so any laser would be in resonance.", "A separate calculation of its harmonic spectrum, by frozen waves, found no imaginary mode at its own wavevectors.", "The remaining notes are on the crystal's structure and ground state.", "DFT often gives a metal weak moments that the real one lacks, so this one's may not be real."]}, "run_times": {"this_property": ["r²SCAN finite-difference Γ-point phonons with their ground state (12 atoms, 700 k-points, spin-polarised): 29 min on 16 vCPUs (Intel Xeon)."]}}